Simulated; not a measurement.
{"formula": "C16H11Cl2CuN3O2", "space_group": "P-1", "property": "relaxed structure and formation energy", "method": {"name": "r²SCAN+rVV10", "program": "dft", "known_error": "On molecular and organic crystals with hydrogen in our tests, none with a Hubbard U, it put 14 formation energies 0.1 eV per atom below their measured enthalpies, and made volumes 5% too small, on average. Its competing phases and elements may have used any of our builds. Put on one zero, their energies agreed within 0.13 meV per atom in nine of ten, but about one magnetic run in fifty ended in another state."}, "notes": ["The hull is built from a list of measured and predicted phases of these elements, in the same method. Most of those were relaxed by a learned potential and then loosely by DFT, which in a few left the potential's cell as it was.", "In our tests the cohesive energies of 22 transition metals missed by 0.4 eV per atom on average, and a compound carries its elements' errors in proportion.", "The formation energy leaves out zero-point energy, which matters with so much hydrogen.", "The cohesive energy is relative to free atoms, and not to free molecules.", "An organic compound can lie far above the hull and still keep, since its bonds change only over high barriers.", "The groups are judged by their atoms' distances, and leave out bonds to metals.", "A label such as C1 counts that element's sites, in the structure's order.", "The formation energy is relative to fcc Cu, graphite, O₂ molecules, N₂ molecules, H₂ molecules and Cl₂ molecules.", "Our list of phases has no other structure of this formula, so none was compared.", "r²SCAN binds monovalent Cu in halides too weakly against divalent Cu and the metal, by 0.3 to 0.5 eV for each Cu atom in our tests against measurement. So it makes the real CuCl, CuBr and CuI unstable, and halides with less Cu too stable.", "Its gap is called direct or indirect in the zone of the magnetic cell, which is twice as large as the crystal's primitive cell and folds its bands.", "Without a U, the gap in r²SCAN+rVV10 of a compound with moments on an open d shell can be several times too narrow.", "r²SCAN+rVV10 can choose the wrong magnetic order, or give one to a crystal that really has none."], "structure": {"cell": {"a": 8.279, "b": 9.233, "c": 10.339, "alpha": 83.47, "beta": 85.61, "gamma": 70.65}, "sites": [["Cu", "2i", 0.0846, 0.0995, 0.3782], ["C", "2i", 0.0094, 0.3116, 0.9255], ["C", "2i", 0.0162, 0.1824, 0.0094], ["C", "2i", 0.0792, 0.4104, 0.3352], ["C", "2i", 0.1068, 0.5461, 0.3534], ["C", "2i", 0.1575, 0.3526, 0.8943], ["C", "2i", 0.1691, 0.0939, 0.0672], ["C", "2i", 0.1696, 0.4857, 0.8138], ["C", "2i", 0.2377, 0.5381, 0.4327], ["C", "2i", 0.2696, 0.6826, 0.7458], ["C", "2i", 0.2925, 0.2664, 0.4727], ["C", "2i", 0.3091, 0.2655, 0.958], ["C", "2i", 0.3145, 0.1373, 0.0441], ["C", "2i", 0.3108, 0.535, 0.8163], ["C", "2i", 0.3318, 0.3964, 0.4938], ["C", "2i", 0.3722, 0.7882, 0.7318], ["C", "2i", 0.4662, 0.438, 0.8759], ["O", "2i", 0.3977, 0.5391, 0.1285], ["O", "2i", 0.4572, 0.3018, 0.9406], ["N", "2i", 0.0558, 0.5954, 0.7365], ["N", "2i", 0.116, 0.7174, 0.6971], ["N", "2i", 0.1692, 0.2737, 0.3936], ["H", "2i", 0.0273, 0.6564, 0.3107], ["H", "2i", 0.0988, 0.8486, 0.9689], ["H", "2i", 0.1121, 0.6185, 0.1139], ["H", "2i", 0.1752, -0.0076, 0.1332], ["H", "2i", 0.2608, 0.6444, 0.4464], ["H", "2i", 0.3172, 0.88, 0.7963], ["H", "2i", 0.3612, 0.1531, 0.5178], ["H", "2i", 0.3702, 0.8442, 0.6331], ["H", "2i", 0.4311, 0.0738, 0.0937], ["H", "2i", 0.4345, 0.3833, 0.5577], ["H", "2i", 0.5026, 0.7243, 0.7595], ["Cl", "2i", 0.0415, 0.0768, 0.6363], ["Cl", "2i", 0.3527, 0.9272, 0.3617]], "relaxed_in": "r²SCAN+rVV10", "before_relaxation": {"source": "a measured one from the Crystallography Open Database", "space_group": "P-1", "cell": {"a": 8.419, "b": 9.276, "c": 10.65, "alpha": 83.02, "beta": 87.27, "gamma": 70.35}, "sites": [["Cu", "2i", 0.085, 0.0967, 0.3807], ["C", "2i", 0.0056, 0.3161, 0.9238], ["C", "2i", 0.0094, 0.1905, 0.0079], ["C", "2i", 0.08, 0.4093, 0.338], ["C", "2i", 0.1063, 0.5432, 0.3555], ["C", "2i", 0.1524, 0.3529, 0.8937], ["C", "2i", 0.1603, 0.0993, 0.0665], ["C", "2i", 0.1675, 0.4842, 0.8135], ["C", "2i", 0.2366, 0.5338, 0.4343], ["C", "2i", 0.2686, 0.6764, 0.7457], ["C", "2i", 0.2924, 0.2632, 0.4736], ["C", "2i", 0.3006, 0.2631, 0.9588], ["C", "2i", 0.3032, 0.1366, 0.0441], ["C", "2i", 0.3078, 0.5289, 0.8168], ["C", "2i", 0.3297, 0.3921, 0.4949], ["C", "2i", 0.3731, 0.7777, 0.731], ["C", "2i", 0.4607, 0.4296, 0.8791], ["O", "2i", 0.4053, 0.5507, 0.1232], ["O", "2i", 0.4499, 0.2957, 0.9439], ["N", "2i", 0.0549, 0.595, 0.7356], ["N", "2i", 0.1157, 0.7154, 0.6957], ["N", "2i", 0.1688, 0.271, 0.3955], ["H", "2i", 0.0374, 0.6396, 0.315], ["H", "2i", 0.0906, 0.8342, 0.9738], ["H", "2i", 0.098, 0.6209, 0.1146], ["H", "2i", 0.1636, 0.0105, 0.1225], ["H", "2i", 0.2616, 0.6237, 0.4464], ["H", "2i", 0.334, 0.8552, 0.7907], ["H", "2i", 0.3563, 0.1658, 0.5156], ["H", "2i", 0.3632, 0.8293, 0.6444], ["H", "2i", 0.4046, 0.076, 0.0867], ["H", "2i", 0.4183, 0.3834, 0.5505], ["H", "2i", 0.4912, 0.7158, 0.7483], ["Cl", "2i", 0.0431, 0.0761, 0.6318], ["Cl", "2i", 0.3467, 0.9272, 0.3629]]}}, "values": {"formation_energy_eV_per_atom": -0.151, "energy_above_hull_meV_per_atom": 270, "cohesive_energy_eV_per_atom": 5.18, "band_gap_eV": 1.52, "gap_is_direct": true, "least_direct_gap_eV": 1.52, "density_g_per_cm3": 1.85, "volume_Å3_per_atom": 10.57, "magnetic_order": "antiferromagnetic", "kind_of_order_is_decided_in_this_method": true, "net_moment_μB_per_formula_unit": 0.0, "covalent_groups_of_non_metals_per_formula_unit": {"C16H11N3O2": 1}, "dimensions_of_bonding": 0, "is_polar": false, "nearest_neighbours_Å": {"C–H": 1.08, "C–O": 1.21, "C–N": 1.33, "C–C": 1.38, "Cu–N": 1.98, "Cu–Cl": 2.23}, "neighbours": {"Cu": "2 N at 1.98 and 2.06 Å and 3 Cl (1 at 2.23, 1 at 2.27 and 1 at 2.66 Å)", "C1, C2, C4, C6, C8, C12 and C14": "1 H at 1.08 to 1.09 Å and 2 C at 1.38 to 1.40 Å (C–C–C 118 to 120°)", "C3": "2 N at 1.34 and 1.41 Å and 1 C at 1.38 Å", "C5 and C13": "3 C at 1.39 to 1.44 Å", "C7 and C9": "1 N at 1.33 to 1.36 Å and 2 C at 1.39 to 1.48 Å", "C10": "1 H at 1.08 Å, 1 N at 1.34 Å and 1 C at 1.39 Å (N–C–C 122°)", "C11": "1 O at 1.37 Å and 2 C at 1.39 and 1.41 Å", "C15": "3 H at 1.09 Å and 1 C at 1.48 Å", "C16": "2 O at 1.21 and 1.38 Å and 1 C at 1.44 Å", "O1": "1 C at 1.21 Å", "O2": "2 C at 1.37 and 1.38 Å (123° apart)", "N1": "2 C at 1.36 and 1.41 Å and 1 N at 1.39 Å", "N2": "1 C at 1.33 Å, 1 N at 1.39 Å (C–N–N 107°) and 1 Cu at 2.06 Å", "N3": "2 C at 1.34 Å (119° apart) and 1 Cu at 1.98 Å", "H1, H2, H3, H4, H5, H6, H7, H8, H9, H10 and H11": "1 C at 1.08 to 1.09 Å", "Cl1": "2 Cu at 2.23 and 2.66 Å (89° apart)", "Cl2": "1 Cu at 2.27 Å"}, "shortest_distances_of_other_pairs_Å": {"Cu–C": 2.84, "Cu–Cu": 3.43}, "lowest_mixture_of_other_formulas": [{"formula": "C", "share_of_atoms": 0.429}, {"formula": "NH4Cl", "space_group": "P-43m", "share_of_atoms": 0.343, "formation_energy_eV_per_atom": -0.706, "structure_is_from": "the Materials Project"}, {"formula": "NH4HCO3", "space_group": "Pccn", "share_of_atoms": 0.143, "formation_energy_eV_per_atom": -0.965, "structure_is_from": "the Materials Project"}, {"formula": "C3H3O3N3", "space_group": "C2/c", "share_of_atoms": 0.057, "formation_energy_eV_per_atom": -0.711, "structure_is_from": "the Materials Project"}, {"formula": "Cu", "share_of_atoms": 0.029}], "energy_above_that_mixture_meV_per_atom": 270}, "measured": ["Measured at 200 K: a = 8.419 Å, b = 9.276 Å, c = 10.650 Å, α = 83.02°, β = 87.27° and γ = 70.35° (Budzisz et al., New Journal of Chemistry, 2008; COD 7052020). The relaxed volume is 4.8% smaller. In the measured cell, the relaxed fractional coordinates put every atom but H within 0.15 Å of its measured place, and every H within 0.24 Å. A measured place of H is often rough, above all where it was found with X-rays, which hardly see H and put it too near the atom that it is bonded to."], "notes_on_the_results": {"notes": ["DFT reaches this structure both by itself and after a learned potential has taken the relaxation's first steps. No distortion of lower symmetry was looked for, except any that an order of spins or orbitals brings, so the crystal may be unstable against one.", "The lowest orders that were compared lie within 1 meV per magnetic atom of each other, so in this method the crystal would order only below about 10 K, if at all, unless other pairs of spins couple more strongly.", "Through its 2 N and 3 Cl, Cu shares an edge with 1 Cu. That count leaves out C and O.", "The strongest bonds, judged by their lengths, form separate Cu₂C₃₂O₄N₆H₂₂Cl₄ groups, and the shortest contact between those is O–H at 2.24 Å. Between atoms other than H it is C–O at 2.83 Å."]}, "run_times": {"relaxation_and_ground_state": ["The learned potential PET-MAD, first guess at the structure, which DFT may not use (70 atoms): 60 s on 4 vCPUs (AMD EPYC).", "r²SCAN+rVV10 single point, 25 runs: from 9 s (70 atoms, 12 k-points, spin-polarised, light settings) to 49 s (70 atoms, 18 k-points, spin-polarised) on 16 vCPUs, summing to 9.0 min.", "r²SCAN+rVV10 relaxation, 6 runs (spin-polarised): from 43 s (70 atoms, 18 k-points, 2 steps) to 3.3 min (140 atoms, 32 k-points, 2 steps) on 16 vCPUs (Intel Xeon), summing to 12 min.", "r²SCAN+rVV10 single point with band energies, 2 runs (140 atoms, 32 k-points, spin-polarised): 2.8 min (bands at 31 k-points) and 4.0 min (bands at 52 k-points) on 16 vCPUs (Intel Xeon).", "Together these used 7.5 vCPU-hours."]}}